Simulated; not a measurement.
{"formula": "SnMoO2", "space_group": "P2/c", "property": "band gap", "method": {"name": "HSE06, without phonons or spin–orbit coupling", "program": "our DFT code", "known_error": "In our tests HSE06 left no gap in two magnets that are measured to have one of about 1 eV or more."}, "notes": ["The calculation keeps the crystal's symmetry, so it could miss a gap that needs orbitals or charges to order, or atoms to pair.", "Spin–orbit coupling, which is left out, can open a gap in a partly filled 4d or 5d shell.", "An atomic sphere holds only a third to three quarters of a 4d or 5d ion's spin.", "The remaining notes are on the crystal's structure and ground state.", "In r²SCAN+U, our DFT code puts Mo₂O₃, of which our lists have no measured sample, 0.2 eV per Mo below a mixture of Mo and MoO₂, with the metal at its fitted energy. VASP, whose U acts on other orbitals, puts it 0.1 eV above. So the energy of a reaction in which trivalent Mo changes its valence is unsure by a few tenths of an eV per Mo, which can bear on the energy above the hull.", "r²SCAN+U can choose the wrong magnetic order, or give one to a crystal that really has none."], "caution": "The crystal's structure or ground state is in some doubt; see the notes after the results.", "values": {"band_gap_eV": 0.0, "sizes_of_the_largest_moments_within_atomic_spheres_μB": {"Mo": 1.71}}, "structure": {"cell": {"a": 6.979, "b": 3.209, "c": 5.638, "beta": 105.93}, "sites": [["Sn", "2e", 0, 0.2384, 0.25], ["Mo", "2f", 0.5, 0.7386, 0.25], ["O", "4g", 0.3418, 0.2381, 0.3656]], "relaxed_in": "r²SCAN+U (U = 2.7 eV on Mo)", "starting_structure": "a calculated one from the Alexandria database"}, "ground_state": {"method": "r²SCAN+U", "program": "our DFT code", "energy_above_hull_meV_per_atom": 75, "band_gap_eV": 0.0, "band_gap_with_spin_orbit_eV": 0.0, "magnetic_order": "antiferromagnetic"}, "notes_on_the_results": {"notes": ["The remaining notes are on the crystal's structure and ground state.", "The crystal's relaxation began in space group C2/m with 4 atoms in the primitive cell, and didn't keep that symmetry.", "A U works against bonds between atoms of Mo or W, and favours moments in their place. In this crystal, atoms of Mo or W have moments, and their polyhedra share edges or faces. Not all such neighbours really bond. But if these do, their moments, their couplings and the gap may be false, and a form with shorter bonds may be more stable. An oxide may also seem much more stable than it is: of 36 with such moments, the U lowered the energy above the hull in 28, and by over 100 meV per atom in 11.", "The crystal comes out as a metal with its U, which suits insulators: a U favours moments, and an order of charges or orbitals that would open a gap can be missed."]}, "run_times": {"this_property": ["Our DFT code, HSE06 single point with band energies, 2 runs (16 atoms, 60 k-points, bands at 9 k-points, spin-polarised): 70 to 78 s each on 16 vCPUs (AMD EPYC).", "Our DFT code, PBEsol+U single point, 2 runs (16 atoms, 15 k-points, spin-polarised): 7 to 8 s each on 4 vCPUs (AMD EPYC).", "Our DFT code, PBEsol+U search for the lowest filling of the orbitals (16 atoms, 15 k-points, spin-polarised, light settings): 8 s on 4 vCPUs (AMD EPYC).", "Together these used 41 vCPU-minutes."]}}